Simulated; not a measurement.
{"formula": "Rb2NiPd2O6", "space_group": "C2/m", "property": "magnetic ordering temperature, exchange couplings and magnons", "method": {"name": "r²SCAN+U (U = 2.4 eV on Ni) fit to collinear orders' energies, with a classical Monte Carlo", "program": "The DFT code and UppASD 6.0.2", "known_error": "On oxides and fluorides with a U it was mostly too low, and came within a quarter of the measured ordering temperature for 7 of 9 in our first test but only 1 of 11 in a second, where it gave 0.1 to 2 times the measured one, and it was far too high for a ferromagnetic iodide."}, "notes": ["These values belong to the calculated collinear order, which may well not be the real one, and another order would have others.", "The couplings are from the energies of collinear orders, with the relaxed crystal held. 10 runs were made, in cells of up to 22 atoms. The k-meshes have 30 to 45 points.", "They are fitted to E = −Σ J e·e over pairs of unit vectors, so a positive J favours parallel spins. There are 5 couplings, out to 7.9 Å, which take in those of longer bonds. They have as many terms as there are energies, so nothing tests the fit.", "The model leaves out anisotropy, which can hold a collinear order against a small gain.", "The Curie–Weiss temperature is much rougher than an ordering temperature, and can have the wrong sign where couplings compete.", "A coupling's neighbours are the number of such pairs that an atom of its first site has, on average.", "With the same couplings, quantum spins S would have mean-field and Curie–Weiss temperatures (S + 1)/S times as large as these classical ones.", "With a U the couplings and magnons may still be too strong. Classical spins order too low, which can hide that in the temperature.", "The remaining notes are on the crystal's structure and ground state.", "In our tests on oxides of divalent Mn or Ni, the gap in r²SCAN with a U was mostly too narrow, by up to 1.8 eV.", "r²SCAN+U can choose the wrong magnetic order, or give one to a crystal that really has none."], "caution": "Some of these results are doubtful; see the notes after them.", "structure": {"cell": {"a": 5.348, "b": 9.28, "c": 6.556, "beta": 104.87}, "sites": [["Rb", "4g", 0, 0.1652, 0], ["Ni", "2c", 0, 0, 0.5], ["Pd", "4h", 0, 0.3339, 0.5], ["O", "4i", 0.2924, 0, 0.3396], ["O", "8j", 0.2205, 0.1706, 0.6583]], "relaxed_in": "r²SCAN+U (U = 2.4 eV on Ni)", "starting_structure": "a guess, made by putting other elements into another crystal's structure, and relaxing or resizing it with learned potentials"}, "values": {"neel_temperature_K": null, "mean_field_temperature_K": null, "curie_weiss_temperature_K": -4.2, "model_keeps_the_order": false, "magnon_bandwidth_meV": null, "mean_spins_with_what_they_induce_μB": {"Ni": 2.0}, "chief_couplings": [{"pair": "Ni–Ni", "distance_Å": 5.35, "neighbours": 2, "spins": "opposed", "J_meV": -0.2}, {"pair": "Ni–Ni", "distance_Å": 5.35, "neighbours": 4, "spins": "half opposed", "J_meV": -0.16}, {"pair": "Ni–Ni", "distance_Å": 6.56, "neighbours": 2, "spins": "parallel", "J_meV": 0.01}, {"pair": "Ni–Ni", "distance_Å": 7.32, "neighbours": 2, "spins": "opposed", "J_meV": -0.01}, {"pair": "Ni–Ni", "distance_Å": 7.92, "neighbours": 4, "spins": "half opposed", "J_meV": -0.01}]}, "ground_state": {"method": "r²SCAN+U", "program": "dft", "energy_above_hull_meV_per_atom": 0, "magnetic_order": "antiferromagnetic"}, "notes_on_the_results": {"notes": ["All of one atom's couplings add up to: Ni +0.45 meV. In such a sum each counts as positive where it favours this order. In the model, parallel spins lie 0.76 meV per spin above this order, with the structure held.", "Cooled in UppASD, the model ends in a spiral or canted state, 0.07 meV per spin below this order. That gain is 23.4% of the cooled state's energy. In that state the Ni–Ni pairs at 5.35 Å that are parallel in this order have a mean cosine of −0.38, and the Ni–Ni pairs at 5.35 Å that are opposed in this order have a mean cosine of −0.54.", "In a classical Monte Carlo (UppASD) the cooled state orders at 1.1 K, against 2.2 K in mean field. Since that state isn't the collinear order that was calculated, neither of its temperatures is given as a value."]}, "run_times": {"this_property": ["r²SCAN+U single point, 4 runs (22 atoms, spin-polarised): from 18 s (36 k-points) to 30 s (45 k-points) on 16 vCPUs (Intel Xeon), summing to 96 s.", "r²SCAN+U single point, 6 runs (22 atoms, spin-polarised): from 40 s (32 k-points) to 62 s (30 k-points) on 4 vCPUs (Intel Xeon), summing to 5.3 min.", "UppASD, classical Heisenberg Monte Carlo temperature scan with the model's ground state (2 spins and 14 couplings per cell, supercells of some thousands of spins): 91 s on 16 vCPUs (AMD EPYC).", "Together these used 71 vCPU-minutes."]}}